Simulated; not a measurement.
{"reaction": "InH2Me → InHMe + H", "what": "Loss of H from dihydrido(methyl)indium as a radical, in the gas", "ligands": {"Me": "methyl"}, "about": "Each species is calculated as one uncharged molecule in vacuum, in its lowest form found, whatever its form in a real solid, liquid or vapour. Molecules are chosen to fill series, and some have never been made.", "series": ["Loss of H from MH2Me as a radical, in the gas", "Loss of X from InMeX2 as a radical, in the gas", "Loss of H from InH2Z as a radical, in the gas", "Loss of H from InHₙMe₃₋ₙ as a radical, in the gas"], "method": {"program": "The DFT code, in Gaussian basis sets, with all electrons and scalar relativity (X2C).", "structures": "Shapes, conformers and spins were searched with the learned potential OrbMol-v2. The lowest few of each spin were then relaxed in PBE0-D3(BJ), which also gave the harmonic vibrations. That used x2c-TZVPPall on C and H, and the energies' basis on other atoms.", "energies": "Single points on those structures, each with a search for lower electronic states, in x2c-TZVPPall (quadruple zeta from K on) with added diffuse functions, and with no counterpoise correction. Open shells are unrestricted, and so is a singlet where that lowers it. Each species has the spin that is lowest in ωB97M-V, which is the main method. ωB97M(2) is a double hybrid.", "CCSD(T)": "On restricted Hartree–Fock orbitals, in x2c-TZVPPall, plus MP2's change on going to x2c-QZVPPall with added diffuse functions. Hf to Hg instead have cc-pwCVTZ-PP and cc-pwCVQZ-PP, with core potentials. The valence is correlated, with any shells just under it, and the rest is frozen. It isn't extrapolated to a complete basis.", "thermal_terms": "An ideal gas at 1 bar, of rigid rotors with PBE0-D3(BJ)'s unscaled harmonic vibrations. The entropy of modes under about 100 cm⁻¹ is damped by Grimme's formula. Only one conformer counts, so entropies and free energies of floppy molecules are rough. All the methods share these terms, and the spin–orbit shift.", "charges_and_bond_orders": "Intrinsic charges and spin populations come from the DFT code's own form of intrinsic atomic orbitals, and bond orders are Wiberg–Mayer indices in similar orbitals.", "spin_orbit_coupling": "Its shift is that of self-consistent two-component PBE0, in a triple-zeta basis with spin–orbit core potentials on heavy atoms. A light degenerate radical has its first-order lowering instead, and a free F, Cl or Br atom has its hydride's shift plus that lowering (an atom's from the DFT code's built-in PBE atom)."}, "check_against_measurements": "This reaction counts as unchecked, as the check had too few cases like it. On 36 measured main-group bond enthalpies (nearly all to H, halogens or alkyls, and none of them to Ga or In), ωB97M-V is off by a mean of 10 kJ/mol (3.1%), and passes the marks that were set beforehand.", "check_of_the_search": "Of 139 random reactions that were searched again, with 2.5 times the effort and other random starts, 0 of 263 species and 2 of 32 saddles came out over 4 kJ/mol lower. The largest fall in a barrier was 41 kJ/mol (13%). The reaction enthalpies moved by a mean of 0.1 kJ/mol (0.04%). That leaves out 1 whose repeat hadn't ended.", "products_less_reactants": {"enthalpy_at_298_K_kJ_per_mol": {"ωB97M-V": 302.2, "PBE0-D3(BJ)": 286.6, "r²SCAN-D4": 287.4, "ωB97M(2)": 300.0, "CCSD(T)": 299.8}, "agreement": "The 5 values agree on its sign. They span 16 kJ/mol, or 5% of ωB97M-V's.", "its_parts_kJ_per_mol": {"ωB97M-V electronic energy": 316.2, "spin–orbit shift": -0.1, "PBE0-D3(BJ) zero-point energy": -18.9, "heating to 298 K": 5.0}, "PBE0-D3(BJ)_entropy_at_298_K_J_per_mol_K": 116, "ωB97M-V_Gibbs_energy_at_1_bar_kJ_per_mol": {"298 K": 268, "500 K": 243, "700 K": 219}, "D3(BJ)_dispersion's_part_of_PBE0's_value_kJ_per_mol": 0.7}, "the_broken_bond_in_PBE0-D3(BJ)": {"ligand": "H", "distances_Å": {"In–H": 1.732}, "bond_order": 0.92, "relaxed_force_constant_N_per_m": 183, "ligand's_intrinsic_charge_e": -0.2, "ligand's_Bader_charge_e": -0.38, "electronic_energy_to_part_the_unrelaxed_fragments_kJ_per_mol": 301, "their_relaxation_afterwards_kJ_per_mol": {"the rest": -2, "the ligand": 0}}, "ceilings_on_the_rate": {"method": "A rough ceiling, as no path was searched: the equilibrium constant, times the rate at which the two products would rejoin if every collision of hard spheres 5 Å across did so, and at most kT/h. A barrier to rejoining, a change of spin or the need to line up makes the real rate lower, perhaps by powers of ten. It's the forward rate alone, in the high-pressure limit, so a small molecule at a reactor's pressure can be far slower, and a surface far faster. The rates aren't checked against measurements, and an error of 10 kJ/mol changes one 8-fold at 300 °C. The methods share their entropies, whose error can be tenfold too, and isn't in the spread.", "200 °C": {"log10_of_the_rate_per_s": {"ωB97M-V": -16.7, "PBE0-D3(BJ)": -14.9, "r²SCAN-D4": -15.0, "ωB97M(2)": -16.4, "CCSD(T)": -16.4}, "spread_across_methods_in_powers_of_ten": 1.7, "in_ωB97M-V": {"set_by": "the products' parting", "ΔH_kJ_per_mol": 304, "log10_of_the_prefactor_of_exp(−ΔH/RT)_per_s": 16.9}}, "300 °C": {"log10_of_the_rate_per_s": {"ωB97M-V": -10.8, "PBE0-D3(BJ)": -9.4, "r²SCAN-D4": -9.5, "ωB97M(2)": -10.6, "CCSD(T)": -10.6}, "spread_across_methods_in_powers_of_ten": 1.4, "in_ωB97M-V": {"set_by": "the products' parting", "ΔH_kJ_per_mol": 305, "log10_of_the_prefactor_of_exp(−ΔH/RT)_per_s": 16.9}}, "400 °C": {"log10_of_the_rate_per_s": {"ωB97M-V": -6.7, "PBE0-D3(BJ)": -5.5, "r²SCAN-D4": -5.6, "ωB97M(2)": -6.6, "CCSD(T)": -6.6}, "spread_across_methods_in_powers_of_ten": 1.2, "in_ωB97M-V": {"set_by": "the products' parting", "ΔH_kJ_per_mol": 305, "log10_of_the_prefactor_of_exp(−ΔH/RT)_per_s": 16.9}}}, "species": [{"species": "InH2Me", "name": "dihydrido(methyl)indium", "formula": "CH5In", "spin": "singlet", "starts_relaxed": {"by the learned potential": 24, "by DFT, until clearly higher": 3}, "in_PBE0-D3(BJ)": {"bonds_to_the_centre": [{"ligand": "H", "count": 2, "distances_Å": {"In–H": 1.732}, "bond_order": 0.92, "relaxed_force_constant_N_per_m": 183, "ligand's_intrinsic_charge_e": -0.2}, {"ligand": "Me", "count": 1, "distances_Å": {"In–C": 2.153}, "bond_order": 0.89, "relaxed_force_constant_N_per_m": 194, "ligand's_intrinsic_charge_e": -0.32}], "angles_degrees": {"C–In–H": [120, 121], "H–In–H": [119]}, "centre's_charge_e": {"intrinsic": 0.71, "Bader": 1.15}, "dipole_moment_D": 0.69, "highest_filled_level_eV": -7.57, "orbital_gap_eV": 6.02, "zero_point_energy_kJ_per_mol": 121.9, "entropy_at_298_K_J_per_mol_K": 291, "strongest_harmonic_infrared_bands_[cm⁻¹,km/mol]": [[461, 76], [614, 149], [694, 77], [1784, 334], [1794, 158]], "atoms_Å": "In 0.000 0.000 0.000; H -1.052 -1.355 0.242; H -0.660 1.480 -0.609; C 2.095 -0.179 0.464; H 2.217 -0.436 1.518; H 2.536 -0.986 -0.124; H 2.635 0.745 0.260"}}, {"species": "InHMe", "name": "hydrido(methyl)indium", "formula": "CH4In", "spin": "doublet", "⟨S²⟩_in_ωB97M-V": 0.754, "starts_relaxed": {"by the learned potential": 24, "by DFT, until clearly higher": 3}, "in_PBE0-D3(BJ)": {"bonds_to_the_centre": [{"ligand": "H", "count": 1, "distances_Å": {"In–H": 1.77}, "bond_order": 0.91, "relaxed_force_constant_N_per_m": 152, "ligand's_intrinsic_charge_e": -0.19}, {"ligand": "Me", "count": 1, "distances_Å": {"In–C": 2.187}, "bond_order": 0.9, "relaxed_force_constant_N_per_m": 159, "ligand's_intrinsic_charge_e": -0.3}], "angles_degrees": {"C–In–H": [119]}, "centre's_charge_e": {"intrinsic": 0.49, "Bader": 0.74}, "centre's_intrinsic_spin_population": 0.75, "dipole_moment_D": 0.68, "highest_filled_level_eV": -5.13, "orbital_gap_eV": 2.77, "zero_point_energy_kJ_per_mol": 103.0, "entropy_at_298_K_J_per_mol_K": 292, "strongest_harmonic_infrared_bands_[cm⁻¹,km/mol]": [[394, 57], [461, 23], [715, 56], [1615, 373], [3046, 14]], "atoms_Å": "In 0.000 0.000 0.000; H -0.537 -1.581 0.586; C 0.576 0.229 -2.098; H -0.273 -0.056 -2.723; H 1.406 -0.449 -2.303; H 0.872 1.250 -2.327"}}, {"species": "H", "name": "hydrogen atom", "formula": "H", "smiles": "[H]", "spin": "doublet", "⟨S²⟩_in_ωB97M-V": 0.75}], "run_times": ["search over shapes, conformers and spins, with the learned potential OrbMol-v2, 2 runs (6 to 7 atoms): 18 to 23 s each on 4 vCPUs (AMD EPYC).", "PBE0-D3(BJ) relaxations and vibrations, in the DFT code, 3 runs (1 to 7 atoms): 4 to 92 s each on 4 vCPUs (AMD EPYC, Intel Xeon).", "single points in four functionals, with PBE0's charges and bond orders, in the DFT code, 3 runs (1 to 7 atoms): 7 to 58 s each on 4 vCPUs (AMD EPYC, Intel Xeon).", "PBE0 single points without and with spin–orbit coupling, in the DFT code, 3 runs (1 to 7 atoms): 3 to 13 s each on 4 vCPUs (AMD EPYC).", "CCSD(T) in a triple-zeta basis, and MP2 in a quadruple-zeta one, in the DFT code, 2 runs (6 to 7 atoms): 13 to 22 s each on 8 vCPUs (AMD EPYC).", "CCSD(T) in a triple-zeta basis, and MP2 in a quadruple-zeta one, in the DFT code (1 atoms): 2 s on 4 vCPUs (AMD EPYC).", "PBE0-D3(BJ) single points of the two unrelaxed fragments, in the DFT code (6 atoms): 8 s on 4 vCPUs (AMD EPYC)."]}